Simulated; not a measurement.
{"formula": "Pb2CuUS5", "space_group": "Cmc2_1", "property": "Bader charges", "method": {"name": "r²SCAN, with Bader's analysis of the density", "program": "our DFT code", "known_error": "In our tests on over 100 crystals, our DFT code's and VASP's mean charges of an element differed by 0.01 e in the median, and by about 0.3 e at most, in perchlorates, where our DFT code's match a calculation with all the electrons."}, "notes": ["Sites are numbered by element in the order of the structure's list, and are given only where an element's atoms differ by 0.05 e or more.", "A Bader charge is not an oxidation state: in a salt it's usually smaller, and in an alloy it also counts how the atoms share the space.", "Our own script averages the atoms' charges, and gives any maximum of the density on a bond between two like atoms of a non-metal or metalloid to those atoms.", "The values leave out spin–orbit coupling.", "The remaining notes are on the crystal's structure and ground state.", "A partly filled 5f shell has several states in r²SCAN, and a calculation can end in one that is up to 0.1 eV per atom above the lowest, with another gap and another ranking of the magnetic orders.", "The ground state's moments on uranium are the spins alone, without the orbital moments that spin–orbit coupling brings. The real moments on uranium, and their order, may be quite different, or they may vanish.", "r²SCAN puts the filled 5f levels of uranium too high and the empty ones too low, so the real gap may be much wider than r²SCAN's.", "With spin–orbit coupling a gap in r²SCAN is usually too narrow, so it needn't be nearer the real one than the gap without.", "r²SCAN can choose the wrong magnetic order, or give one to a crystal that really has none."], "caution": "The crystal's structure or ground state is in some doubt; see the notes after the results.", "structure": {"cell": {"a": 3.981, "b": 17.072, "c": 12.667}, "sites": [["Pb", "4a", 0, 0.0794, 0], ["Pb", "4a", 0, 0.1221, 0.3338], ["Cu", "4a", 0, 0.4325, 0.2356], ["U", "4a", 0, 0.2018, 0.6417], ["S", "4a", 0, 0.0502, 0.6413], ["S", "4a", 0, 0.2872, 0.0042], ["S", "4a", 0, 0.3022, 0.2803], ["S", "4a", 0, 0.3551, 0.6643], ["S", "4a", 0, 0.4961, 0.8879]], "relaxed_in": "r²SCAN", "starting_structure": "a calculated one from the Alexandria database"}, "values": {"mean_charges_e": {"Pb": 1.12, "Cu": 0.53, "U": 2.14, "S": -0.98}, "charges_of_unlike_sites_e": {"S1": -0.93, "S2": -1.01, "S3": -0.97, "S4": -1.01, "S5": -0.99}, "mean_basin_volumes_Å3": {"Pb": 24.8, "Cu": 13.3, "U": 18.4, "S": 26.8}}, "ground_state": {"method": "r²SCAN", "program": "our DFT code", "energy_above_hull_meV_per_atom": 0, "magnetic_order": "antiferromagnetic"}, "notes_on_the_results": {"notes": ["The remaining notes are on the crystal's structure and ground state.", "The ground state's band edges weren't searched for again with spin–orbit coupling, so its gap with that may be too wide."]}, "run_times": {"this_property": ["Our DFT code, r²SCAN single point with Bader charges (36 atoms, 72 k-points, spin-polarised): 13 min on 16 vCPUs (Intel Xeon)."]}}